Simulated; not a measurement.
{"formula": "Zn3CoO4", "space_group": "Pmn2_1", "property": "lattice thermal conductivity", "of": {"temperature_K": 600}, "method": {"name": "the phonons' Boltzmann equation with three-phonon, four-phonon and isotope scattering but none by spins, and wave-like tunnelling between branches, on forces from r²SCAN+U", "program": "The DFT code, phono3py 4.13 and FourPhonon 1.3, with our own scripts for the force constants", "known_error": "In our tests near 300 K, some in PBEsol, crystals that were too anharmonic for this method or had imaginary modes came out at 0.3 to 4 times the measured value."}, "notes": ["The crystal is taken as perfectly ordered, and any mixing of its elements on one kind of site, as in a solid solution, would usually lower the conductivity, and greatly if their masses differ widely.", "An element's sites are numbered in the order in which the structure lists them.", "Wavevectors q are in the reciprocal axes of the conventional cell.", "The remaining notes are on the crystal's structure and ground state.", "In our tests on oxides, the gap in r²SCAN with a U missed measured ones by 0.5 eV on average, and was about as often too wide as too narrow.", "r²SCAN+U can choose the wrong magnetic order, or give one to a crystal that really has none."], "caution": "Some of these results are doubtful; see the notes after them.", "values": {"conductivity_W_per_m_K": null}, "structure": {"cell": {"a": 6.484, "b": 5.616, "c": 5.215}, "sites": [["Zn", "2a", 0, 0.1677, 0], ["Zn", "4b", 0.2501, 0.3337, 0.4998], ["Co", "2a", 0, 0.8337, 0.4998], ["O", "2a", 0, 0.169, 0.3793], ["O", "2a", 0, 0.834, 0.8829], ["O", "4b", 0.2513, 0.6658, 0.379]], "relaxed_in": "r²SCAN+U (U = 2.3 eV on Co)", "starting_structure": "a calculated one from the Alexandria database"}, "ground_state": {"method": "r²SCAN+U", "program": "dft", "energy_above_hull_meV_per_atom": 5, "magnetic_order": "antiferromagnetic"}, "notes_on_the_results": {"notes": ["The conductivity isn't settled, since in displacements as large as thermal motion's at 600 K the cubic forces are 31.0% of the harmonic ones, and we trust force constants of the lattice at rest only up to 30%. Its phonons' widths are on average 1.9% of their frequencies. The fitted force constants give no imaginary phonon.", "The solution itself came to 16.8 W/(m K), as a mean over directions. That and the figures below may be far off, and count as no values. In our tests, crystals that were too anharmonic mostly came out at 0.4 to 0.9 times their measured conductivities, but CuI at 4 times. The force constants were fitted to the forces in 46 randomly displaced supercells, with Born charges found by perturbation theory with PBEsol+U, on the crystal as relaxed in that, with a U of 3.32 eV on Co.", "By direction, the solution came to 16.0 W/(m K) along a, 15.7 along b and 18.7 along c.", "The forces are those of the antiferromagnetic state that was calculated, at 0 K. Its spins or orbitals then have less symmetry than the crystal, so the fit averages the force constants over their domains, and misses the harmonic forces by 0.7%. Heat that the spins carry is left out, and so is their scattering of phonons. That scattering would lower the lattice's part, above all where the spins are disordered. In our test at 300 K, MnF₂, MnO and MnTe, and NiO and Fe₂O₃ with a U, came out at 0.7 to 1.4 times their measured conductivities, but Cr₂O₃ at 3.4 times.", "The heat capacity is 3.28 MJ/(m³ K). In displacements as large as classical thermal motion's, the cubic forces are 31% of the harmonic ones. The strongest bonds set that figure, which says little of a loosely held atom. Over all the modes, most of which carry little heat, the phonons' widths are on average 1.9% of their frequencies. Four-phonon collisions make 27% of the scattering of those that carry the heat.", "Half of the heat is carried by phonons below 74 cm⁻¹, and nine tenths below 165, in a spectrum that reaches 567 and whose widest gap runs from 269 to 386. Half is carried by free paths of over 42 nm, in modes that hold 1.8% of the heat capacity. Half is carried by phonons that are faster than 2.6 km/s, and half by those that live longer than 15 ps. These medians follow whichever modes still carry the heat, so more scattering can raise them.", "By frequency, 28% of the heat is carried below 50 cm⁻¹, and from there, in steps of 25 cm⁻¹, the shares are 22, 17, 12, 8, 5, 3 and 2%, with 3% above 225. By branch, counted from the lowest at each wavevector, the first 6 carry 18, 18, 25, 4, 3 and 3%, and the other 42 together 29%.", "These are the 8 modes with the largest shares of the heat on this mesh of 441 wavevectors, each with its number of equivalent wavevectors, its frequency, speed and lifetime, and their joint share: branch 3 at q = (0, 0, 1/9), ×2, 46 cm⁻¹, 6.4 km/s, 96 ps, 4.0%; branch 3 at q = (1/7, 0, 0), ×2, 44 cm⁻¹, 5.9 km/s, 100 ps, 3.7%; branch 3 at q = (1/7, 0, 1/9), ×4, 59 cm⁻¹, 5.8 km/s, 50 ps, 3.1%; branch 3 at q = (0, 1/7, 0), ×2, 49 cm⁻¹, 5.8 km/s, 70 ps, 3.1%; branch 3 at q = (1/7, 1/7, 0), ×4, 66 cm⁻¹, 5.8 km/s, 41 ps, 2.7%; branch 3 at q = (1/7, 1/7, 1/9), ×8, 78 cm⁻¹, 5.7 km/s, 22 ps, 2.6%; branch 3 at q = (0, 1/7, 1/9), ×4, 65 cm⁻¹, 5.8 km/s, 36 ps, 2.5%; branch 2 at q = (0, 1/7, 1/9), ×4, 30 cm⁻¹, 3.5 km/s, 45 ps, 1.1%. The modes nearest Γ also stand for the longer waves that the mesh misses, so their shares, and those of the lowest frequencies, depend on the mesh. The four-phonon rates are sampled at random, so the lifetime and share of a mode that is scattered mostly that way can be far off.", "It would be 40% higher without four-phonon scattering, 3% higher with one isotope of each element, and 1% lower by relaxation times, which treat every collision as resisting the flow. Tunnelling between modes gives 4% of it, or 0.63 W/(m K), which is left out of the shares of the heat above. Our own correction for the longest sound waves, which phono3py's mesh samples poorly, gives 12% of the conductivity. In grains of 100 nm, whose walls scatter every phonon, it is 10.6 W/(m K), or 63% as much. That includes 0.63 W/(m K) of tunnelling, which was calculated again with the walls' scattering added to the modes' widths. Of the heat in those grains, tunnelling aside, half is carried below 98 cm⁻¹ and nine tenths below 190, and the lowest three branches carry 44%. With tunnelling, the conductivity within such a grain is 9.76 W/(m K) along a, 9.89 along b and 12.1 along c. Tunnelling isn't calculated again for the mean values without four-phonon scattering and with one isotope of each element, but is held at 0.63 W/(m K).", "By the fitted force constants, the lowest optical mode at Γ is 85 cm⁻¹, moving the atoms mostly along a, with 76% of its kinetic energy on Zn (66% on Zn2 and 11% on Zn1) and 15% on O; and the lowest mode of the waves that double the cell, at q = (0, 1/2, 0), is 65 cm⁻¹, moving the atoms mostly along a, with 66% of its kinetic energy on Zn (48% on Zn2 and 19% on Zn1), 17% on O and 17% on Co. A mode can be low because its atoms are heavy, so these shares needn't show which atom is held most loosely.", "A separate calculation of its harmonic spectrum, by frozen waves, found no imaginary mode at its own wavevectors."]}, "run_times": {"this_property": ["Drawing of randomly displaced supercells: 4 s on 4 vCPUs (Intel Xeon).", "r²SCAN+U single point, 50 runs (spin-polarised): from 41 s (128 atoms, 3 k-points) to 5.7 min (160 atoms, 12 k-points) on 16 vCPUs, summing to 86 min.", "PBEsol+U single point, 2 runs (32 atoms, 32 k-points, spin-polarised): 28 to 33 s each on 4 vCPUs (AMD EPYC).", "PBEsol+U single point, 2 runs (32 atoms, spin-polarised): 31 s (128 k-points) and 32 s (120 k-points) on 16 vCPUs (AMD EPYC).", "PBEsol+U search for the lowest filling of the orbitals (32 atoms, 8 k-points, spin-polarised, light settings): 31 s on 4 vCPUs (AMD EPYC).", "PBEsol+U relaxation (32 atoms, 54 k-points, spin-polarised, 4 steps): 44 s on 16 vCPUs (AMD EPYC).", "PBEsol+U single point with band energies, 3 runs (32 atoms, 120 k-points, spin-polarised): from 39 s (bands at 10 k-points) to 78 s (bands at 128 k-points) on 16 vCPUs (AMD EPYC), summing to 2.7 min.", "PBEsol+U DFPT permittivity and Born charges with their ground state (32 atoms, 54 k-points, 128-point k-mesh for the density and further k-points of its own for the field's response, spin-polarised): 3.3 min on 32 vCPUs (AMD EPYC).", "phono3py and FourPhonon, phonon Boltzmann transport with three-phonon scattering and randomly sampled four-phonon processes, after a fit of force constants to given forces (16 atoms, 441 three-phonon q-points): 3.6 min on 16 vCPUs (Intel Xeon).", "Together these used 27 vCPU-hours."]}}